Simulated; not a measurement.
{"formula": "Sr2PtTeO6", "space_group": "C2/m", "property": "spin–orbit splittings at the band edges", "method": {"name": "r²SCAN with spin–orbit coupling", "program": "dft", "known_error": "In our tests on 11 semiconductors with no atom heavier than tellurium, r²SCAN's split-off energies were typically 5% under the measured ones (in Carrier and Wei, arXiv:cond-mat/0403409), while its gaps are usually too narrow, and its spin splittings have had only one test against measurement (Sakano et al., arXiv:1205.3005)."}, "notes": ["The bands, and so the gap, were made self-consistent with spin–orbit coupling, with no atom moved.", "The crystal has an inversion, which with time reversal keeps every level twofold, so no band's spins are split.", "Coordinates of k are in the reciprocal axes of the conventional cell.", "The remaining notes are on the crystal's structure and ground state.", "In our tests on compounds of Rh, Ir, Pd, Pt or Au with oxygen or a halogen, the gap in r²SCAN was typically 30 to 50% narrower than HSE06's, which may itself be too wide."], "structure": {"cell": {"a": 10.858, "b": 5.39, "c": 5.002, "beta": 108.31}, "sites": [["Sr", "4i", 0.2299, 0, 0.7189], ["Pt", "2a", 0, 0, 0], ["Te", "2d", 0, 0.5, 0.5], ["O", "4i", 0.3308, 0, 0.2327], ["O", "8j", 0.0743, 0.2481, 0.3112]], "relaxed_in": "r²SCAN", "starting_structure": "a calculated one from the Alexandria database"}, "values": {"r²SCAN_gap_without_the_coupling_eV": 2.01, "r²SCAN_gap_with_the_coupling_eV": 2.0, "valence_top_at": "zone-boundary point k = (0.5, 0.5, −0.5)", "conduction_bottom_at": "near k = (0, 0.47, 0.5)", "valence_spin_splitting_meV": 0, "valence_spin_splitting_coefficient_α_eV_Å": 0, "conduction_spin_splitting_meV": 0, "conduction_spin_splitting_coefficient_α_eV_Å": 0}, "ground_state": {"method": "r²SCAN", "program": "dft", "energy_above_hull_meV_per_atom": 21, "magnetic_order": "none"}, "notes_on_the_results": {"notes": ["Without the coupling, neither edge is a threefold level that lies clear of the other bands, so no split-off energy is given."]}, "run_times": {"this_property": ["r²SCAN+SOC single point with band energies (10 atoms, 72 k-points, with a search for the band edges over many further k-points): 10 s on 16 vCPUs (AMD EPYC)."]}}